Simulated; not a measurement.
{"formula": "KInS2", "space_group": "R-3m", "property": "electric field gradients and quadrupole couplings", "method": {"name": "r²SCAN", "program": "dft", "known_error": "In our tests on 74 crystals, 83 quadrupole couplings of various elements lay typically 10% from the measured ones, and within 25% four times in five, though small ones can be far off."}, "notes": ["The gradients are for atoms at rest. Vzz is the tensor's principal value of largest size. A coupling is the size of eQVzz/h, for the isotope's tabulated quadrupole moment Q (Stone, IAEA, INDC(NDS)-0833, 2021).", "Spin–orbit coupling is left out, which can move the gradients at and beside In. In our tests it moved some heavy elements' by next to nothing, and Bi's in Bi₂Se₃ by over half.", "The remaining notes are on the crystal's structure and ground state.", "The gap in r²SCAN is typically 20 to 30% too narrow, by our tests."], "caution": "The crystal's structure or ground state is in some doubt; see the notes after the results.", "structure": {"cell": {"a": 3.9, "c": 21.848}, "sites": [["K", "3a", 0, 0, 0], ["In", "3b", 0, 0, 0.5], ["S", "6c", 0, 0, 0.232]], "relaxed_in": "r²SCAN", "starting_structure": "a calculated one from the Materials Cloud three-dimensional crystals database, as copied in the data set Massive Atomic Diversity"}, "values": {"sites": {"K": {"Vzz_1e21_V_per_m2": -2.24, "asymmetry": 0.0, "isotope": "39K", "quadrupole_coupling_size_MHz": 3.27, "highest_NQR_line_MHz": 1.64}, "In": {"Vzz_1e21_V_per_m2": 1.94, "asymmetry": 0.0, "Vzz_axis": "along c", "isotope": "115In", "quadrupole_coupling_size_MHz": 36.2, "highest_NQR_line_MHz": 6.04}, "S": {"Vzz_1e21_V_per_m2": -3.48, "asymmetry": 0.0, "isotope": "33S", "quadrupole_coupling_size_MHz": 5.83, "highest_NQR_line_MHz": 2.92}}}, "ground_state": {"method": "r²SCAN", "program": "dft", "energy_above_hull_meV_per_atom": 34, "magnetic_order": "none"}, "notes_on_the_results": {"notes": ["By Löwdin's projections, In's p orbital along the axis of Vzz holds 0.54 electrons, and the two across it 0.51 each on average. These counts move charge from anions to cations, so they compare only between sites with like neighbours, and to about 0.03 electron. In our tests an imbalance of under 0.2 electron followed the gradient poorly.", "The remaining notes are on the crystal's structure and ground state.", "The crystal lies 34 meV per atom above another structure of this formula, a measured one (COD 8104474) in space group C2/c."]}, "run_times": {"this_property": ["r²SCAN single point with electric field gradients (4 atoms, 400 k-points): 4 s on 4 vCPUs (AMD EPYC).", "r²SCAN single point (4 atoms, 400 k-points): 3 s on 4 vCPUs (AMD EPYC).", "Together these used 28 vCPU-seconds."]}}